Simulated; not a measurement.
{"formula": "Y2Pd4AuGe3", "space_group": "P-4m2", "property": "plasma frequency and Fermi velocity", "method": {"name": "r²SCAN", "program": "The DFT code and BoltzTraP2 26.3.1", "known_error": "In our tests on 28 metals, its plasma frequencies missed the measured ones by 13% in the median and were mostly too high, most of all in the magnets Fe and FeSn, at 1.7 and 2.6 times the measured."}, "notes": ["BoltzTraP2 interpolated the bands from 693 irreducible k-points. The sums over the Fermi surface are at 300 K, without spin–orbit coupling. The plasma frequency is Drude's, unscreened. All electrons are taken to have one mean free path λ, which isn't calculated. Correlations that make electrons heavier are left out."], "values": {"plasma_frequency_eV": 4.45, "rms_fermi_velocity_1e5_m_per_s": 4.7, "resistivity_times_mean_free_path_1e-16_ohm_m2": 12.4, "lowest_plasma_frequency_eV": 3.24, "highest_plasma_frequency_eV": 4.95, "resistivity_times_mean_free_path_along_best_axis_1e-16_ohm_m2": 9.98, "resistivity_times_mean_free_path_along_worst_axis_1e-16_ohm_m2": 24.2}, "structure": {"cell": {"a": 4.077, "c": 11.171}, "sites": [["Y", "2g", 0, 0.5, 0.2492], ["Pd", "1a", 0, 0, 0], ["Pd", "1b", 0.5, 0.5, 0], ["Pd", "2g", 0, 0.5, 0.6572], ["Au", "1c", 0.5, 0.5, 0.5], ["Ge", "1d", 0, 0, 0.5], ["Ge", "2g", 0, 0.5, 0.8705]], "relaxed_in": "r²SCAN", "starting_structure": "a calculated one from the Alexandria database"}, "ground_state": {"method": "r²SCAN", "program": "dft", "energy_above_hull_meV_per_atom": 92, "magnetic_order": "none"}, "notes_on_the_results": {"notes": ["The plasma frequency is 4.95 eV in the ab plane and 3.24 along c, with a root mean square of 4.45. On their own k-mesh, these sums have 0.64 states per eV and atom at the Fermi level.", "The resistivity times λ is 9.98 × 10⁻¹⁶ Ω m² in the ab plane and 24.2 along c, with a harmonic mean of 12.4."]}, "run_times": {"this_property": ["r²SCAN single point with band energies (10 atoms, 256 k-points, bands at 50 k-points): 32 s on 4 vCPUs (Intel Xeon).", "r²SCAN single point with band energies, 6 runs (10 atoms, 256 k-points): from 18 s (bands at 115 k-points) to 54 s (bands at 693 k-points) on 16 vCPUs, summing to 3.7 min.", "BoltzTraP2, band interpolation and Boltzmann transport, 4 runs (10 atoms, 7 bands): from 4 s (288 irreducible k-points) to 7 s (693 irreducible k-points) on 4 vCPUs (AMD EPYC), summing to 22 s.", "Together these used 63 vCPU-minutes."]}}